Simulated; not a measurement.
{"series": "dissociative adsorption, as the reaction changes (crystal: GaP; face: (001)-2×4 with mixed dimers; cover of the other sites: none; at the two atoms of one dimer (bare Ga and bare P))", "what_changes": "the reaction", "about": "These values are gathered from the members' own records, and the series may have further members that aren't given here. A pair of members is compared in the methods that have both. The methods disagree on it if two put it in opposite orders, each by more than any stated margin, and it's otherwise too close to tell if one is within that margin. Signs are counted likewise. A percentage is null where the mean size is within the margin. Agreement between methods doesn't show that they're right.", "quantities": [{"quantity": "the barrier from the lowest earlier minimum on the surface to the saddle, in eV", "methods_and_checks": ["Plane-wave PAW DFT on slabs in VASP 6.6.1, with no zero-point terms. A learned potential proposed the structures, r²SCAN+rVV10 converged them, and any other method is a single point on those. This sort of step missed our check against measurements. Against 3 measured activation energies of hydrides' and HCl's sticking on Si(001) and Ge(001), with zero-point terms added and the lowest of our mechanisms for each, r²SCAN+rVV10 was off by 0.33 eV on average (98% of their mean size), and too low in each. On the same structures the error was 0.26 eV (77%) in HSE06-D3(BJ), 0.21 eV (62%) in rev-vdW-DF2, 0.19 eV (57%) in RPBE. An apparent activation energy of sticking is only a rough measure of the saddle's energy from the gas. These checks, and any counts of repeated searches, are from calculations in our DFT code, another code. On our DFT code's structures for 81 cases, VASP's barriers and energies differed from that code's by a mean 0.016 eV in r²SCAN+rVV10 (1.4% of their mean size), by 0.009 eV or less in HSE06-D3(BJ) and RPBE (under 1%), and by 0.031 eV in rev-vdW-DF2 (3%). In the 38 quickest of 64 cases that were repeated whole, r²SCAN+rVV10's values differed by a median 0.013 eV (1%). But three of those searches ended with another path or site, and had values up to fourfold, or 1.5 eV, apart. RPBE has no dispersion term, so can put a state that dispersion binds, as it does a large adsorbed molecule, far too high. The methods' agreement is therefore also counted without it."], "members": [{"member": "AsH₂C(CH₃)₃(g) → AsHC(CH₃)₃* + H*", "r²SCAN+rVV10": 0.87, "HSE06-D3(BJ)": 0.94, "rev-vdW-DF2": 0.83, "RPBE": 0.76}, {"member": "CCl₄(g) → CCl₃* + Cl*", "note": "No path was found."}, {"member": "GaCl₃(g) → GaCl₂* + Cl*", "note": "Its value was withheld."}, {"member": "H₂O(g) → OH* + H*", "r²SCAN+rVV10": 0.71, "HSE06-D3(BJ)": 0.78, "rev-vdW-DF2": 0.67, "RPBE": 0.75}, {"member": "H₂S(g) → SH* + H*", "r²SCAN+rVV10": 0.27, "HSE06-D3(BJ)": 0.33, "rev-vdW-DF2": 0.29, "RPBE": 0.33}, {"member": "PH₂C(CH₃)₃(g) → PHC(CH₃)₃* + H*", "r²SCAN+rVV10": 1.07, "HSE06-D3(BJ)": 1.12, "rev-vdW-DF2": 1.01, "RPBE": 0.9}, {"member": "Sb(CH₃)₃(g) → Sb(CH₃)₂* + CH₃*", "note": "Its reaction energy is for the product in which Sb(CH₃)₂ goes to the Ga atom and CH₃ to the P atom, and its other values are for a path on which Sb(CH₃)₂ goes to the P atom and CH₃ to the Ga atom.", "r²SCAN+rVV10": 1.61, "HSE06-D3(BJ)": 1.62, "rev-vdW-DF2": 1.54, "RPBE": 1.88}, {"member": "Si₂H₆(g) → SiH₃* + SiH₃*", "note": "Its own record lists a doubt.", "r²SCAN+rVV10": 1.0, "HSE06-D3(BJ)": 0.95, "rev-vdW-DF2": 0.97, "RPBE": 0.95}, {"member": "Zn(C₂H₅)₂(g) → ZnC₂H₅* + C₂H₅*", "note": "A path with no barrier was found."}], "agreement": {"margin": 0.03, "all methods but RPBE": {"on_each_member's_sign": {"agree": 6, "disagree": 0}, "on_each_pair's_order": {"agree": 14, "disagree": 0, "too_close_to_tell": 1}}, "all methods": {"on_each_member's_sign": {"agree": 6, "disagree": 0}, "on_each_pair's_order": {"agree": 12, "disagree": 1, "too_close_to_tell": 2}}, "HSE06-D3(BJ) against r²SCAN+rVV10": {"on_each_member's_sign": {"agree": 6, "disagree": 0}, "on_each_pair's_order": {"agree": 14, "disagree": 0, "too_close_to_tell": 1}, "mean_difference": 0.035, "mean_absolute_difference_as_percent_of_the_mean_size": 5.6, "mean_absolute_difference_in_changes_between_members_as_percent_of_their_mean_size": 10.0}, "rev-vdW-DF2 against r²SCAN+rVV10": {"on_each_member's_sign": {"agree": 6, "disagree": 0}, "on_each_pair's_order": {"agree": 15, "disagree": 0}, "mean_difference": -0.0367, "mean_absolute_difference_as_percent_of_the_mean_size": 4.7, "mean_absolute_difference_in_changes_between_members_as_percent_of_their_mean_size": 6.8}, "RPBE against r²SCAN+rVV10": {"on_each_member's_sign": {"agree": 6, "disagree": 0}, "on_each_pair's_order": {"agree": 13, "disagree": 1, "too_close_to_tell": 1}, "mean_difference": 0.00667, "mean_absolute_difference_as_percent_of_the_mean_size": 12.7, "mean_absolute_difference_in_changes_between_members_as_percent_of_their_mean_size": 35.4}}}, {"quantity": "the largest rise on the whole way from the reactants to the products, any desorption included, in eV", "methods_and_checks": ["Plane-wave PAW DFT on slabs in VASP 6.6.1, with no zero-point terms. A learned potential proposed the structures, r²SCAN+rVV10 converged them, and any other method is a single point on those. This sort of step missed our check against measurements. Against 3 measured activation energies of hydrides' and HCl's sticking on Si(001) and Ge(001), with zero-point terms added and the lowest of our mechanisms for each, r²SCAN+rVV10 was off by 0.33 eV on average (98% of their mean size), and too low in each. On the same structures the error was 0.26 eV (77%) in HSE06-D3(BJ), 0.21 eV (62%) in rev-vdW-DF2, 0.19 eV (57%) in RPBE. An apparent activation energy of sticking is only a rough measure of the saddle's energy from the gas. These checks, and any counts of repeated searches, are from calculations in our DFT code, another code. On our DFT code's structures for 81 cases, VASP's barriers and energies differed from that code's by a mean 0.016 eV in r²SCAN+rVV10 (1.4% of their mean size), by 0.009 eV or less in HSE06-D3(BJ) and RPBE (under 1%), and by 0.031 eV in rev-vdW-DF2 (3%). In the 38 quickest of 64 cases that were repeated whole, r²SCAN+rVV10's values differed by a median 0.013 eV (1%). But three of those searches ended with another path or site, and had values up to fourfold, or 1.5 eV, apart. RPBE has no dispersion term, so can put a state that dispersion binds, as it does a large adsorbed molecule, far too high. The methods' agreement is therefore also counted without it."], "members": [{"member": "AsH₂C(CH₃)₃(g) → AsHC(CH₃)₃* + H*", "r²SCAN+rVV10": 0.87, "HSE06-D3(BJ)": 0.94, "rev-vdW-DF2": 0.83, "RPBE": 0.76}, {"member": "CCl₄(g) → CCl₃* + Cl*", "note": "No path was found."}, {"member": "GaCl₃(g) → GaCl₂* + Cl*", "note": "Its value was withheld."}, {"member": "H₂O(g) → OH* + H*", "r²SCAN+rVV10": 0.71, "HSE06-D3(BJ)": 0.78, "rev-vdW-DF2": 0.67, "RPBE": 0.75}, {"member": "H₂S(g) → SH* + H*", "r²SCAN+rVV10": 0.27, "HSE06-D3(BJ)": 0.33, "rev-vdW-DF2": 0.29, "RPBE": 0.33}, {"member": "PH₂C(CH₃)₃(g) → PHC(CH₃)₃* + H*", "r²SCAN+rVV10": 1.07, "HSE06-D3(BJ)": 1.12, "rev-vdW-DF2": 1.01, "RPBE": 0.9}, {"member": "Sb(CH₃)₃(g) → Sb(CH₃)₂* + CH₃*", "note": "Its reaction energy is for the product in which Sb(CH₃)₂ goes to the Ga atom and CH₃ to the P atom, and its other values are for a path on which Sb(CH₃)₂ goes to the P atom and CH₃ to the Ga atom.", "r²SCAN+rVV10": 1.61, "HSE06-D3(BJ)": 1.62, "rev-vdW-DF2": 1.54, "RPBE": 1.88}, {"member": "Si₂H₆(g) → SiH₃* + SiH₃*", "note": "Its own record lists a doubt.", "r²SCAN+rVV10": 1.0, "HSE06-D3(BJ)": 0.95, "rev-vdW-DF2": 0.97, "RPBE": 1.14}, {"member": "Zn(C₂H₅)₂(g) → ZnC₂H₅* + C₂H₅*", "note": "A path with no barrier was found. The rise from the adsorbed complex is unknown."}], "agreement": {"margin": 0.03, "all methods but RPBE": {"on_each_member's_sign": {"agree": 6, "disagree": 0}, "on_each_pair's_order": {"agree": 14, "disagree": 0, "too_close_to_tell": 1}}, "all methods": {"on_each_member's_sign": {"agree": 6, "disagree": 0}, "on_each_pair's_order": {"agree": 12, "disagree": 1, "too_close_to_tell": 2}}, "HSE06-D3(BJ) against r²SCAN+rVV10": {"on_each_member's_sign": {"agree": 6, "disagree": 0}, "on_each_pair's_order": {"agree": 14, "disagree": 0, "too_close_to_tell": 1}, "mean_difference": 0.035, "mean_absolute_difference_as_percent_of_the_mean_size": 5.6, "mean_absolute_difference_in_changes_between_members_as_percent_of_their_mean_size": 10.0}, "rev-vdW-DF2 against r²SCAN+rVV10": {"on_each_member's_sign": {"agree": 6, "disagree": 0}, "on_each_pair's_order": {"agree": 15, "disagree": 0}, "mean_difference": -0.0367, "mean_absolute_difference_as_percent_of_the_mean_size": 4.7, "mean_absolute_difference_in_changes_between_members_as_percent_of_their_mean_size": 6.8}, "RPBE against r²SCAN+rVV10": {"on_each_member's_sign": {"agree": 6, "disagree": 0}, "on_each_pair's_order": {"agree": 13, "disagree": 1, "too_close_to_tell": 1}, "mean_difference": 0.0383, "mean_absolute_difference_as_percent_of_the_mean_size": 14.3, "mean_absolute_difference_in_changes_between_members_as_percent_of_their_mean_size": 37.5}}}, {"quantity": "the saddle's energy from the gas, in eV", "methods_and_checks": ["Plane-wave PAW DFT on slabs in VASP 6.6.1, with no zero-point terms. A learned potential proposed the structures, r²SCAN+rVV10 converged them, and any other method is a single point on those. This sort of step missed our check against measurements. Against 3 measured activation energies of hydrides' and HCl's sticking on Si(001) and Ge(001), with zero-point terms added and the lowest of our mechanisms for each, r²SCAN+rVV10 was off by 0.33 eV on average (98% of their mean size), and too low in each. On the same structures the error was 0.26 eV (77%) in HSE06-D3(BJ), 0.21 eV (62%) in rev-vdW-DF2, 0.19 eV (57%) in RPBE. An apparent activation energy of sticking is only a rough measure of the saddle's energy from the gas. These checks, and any counts of repeated searches, are from calculations in our DFT code, another code. On our DFT code's structures for 81 cases, VASP's barriers and energies differed from that code's by a mean 0.016 eV in r²SCAN+rVV10 (1.4% of their mean size), by 0.009 eV or less in HSE06-D3(BJ) and RPBE (under 1%), and by 0.031 eV in rev-vdW-DF2 (3%). In the 38 quickest of 64 cases that were repeated whole, r²SCAN+rVV10's values differed by a median 0.013 eV (1%). But three of those searches ended with another path or site, and had values up to fourfold, or 1.5 eV, apart. RPBE has no dispersion term, so can put a state that dispersion binds, as it does a large adsorbed molecule, far too high. The methods' agreement is therefore also counted without it."], "members": [{"member": "AsH₂C(CH₃)₃(g) → AsHC(CH₃)₃* + H*", "r²SCAN+rVV10": -0.04, "HSE06-D3(BJ)": -0.09, "rev-vdW-DF2": 0.08, "RPBE": 0.55}, {"member": "CCl₄(g) → CCl₃* + Cl*", "note": "No path was found."}, {"member": "GaCl₃(g) → GaCl₂* + Cl*", "note": "Its value was withheld."}, {"member": "H₂O(g) → OH* + H*", "r²SCAN+rVV10": 0.09, "HSE06-D3(BJ)": 0.24, "rev-vdW-DF2": 0.2, "RPBE": 0.55}, {"member": "H₂S(g) → SH* + H*", "r²SCAN+rVV10": -0.31, "HSE06-D3(BJ)": -0.29, "rev-vdW-DF2": -0.21, "RPBE": 0.14}, {"member": "PH₂C(CH₃)₃(g) → PHC(CH₃)₃* + H*", "r²SCAN+rVV10": -0.06, "HSE06-D3(BJ)": -0.09, "rev-vdW-DF2": 0.04, "RPBE": 0.53}, {"member": "Sb(CH₃)₃(g) → Sb(CH₃)₂* + CH₃*", "note": "Its reaction energy is for the product in which Sb(CH₃)₂ goes to the Ga atom and CH₃ to the P atom, and its other values are for a path on which Sb(CH₃)₂ goes to the P atom and CH₃ to the Ga atom.", "r²SCAN+rVV10": 0.65, "HSE06-D3(BJ)": 0.5, "rev-vdW-DF2": 0.71, "RPBE": 1.49}, {"member": "Si₂H₆(g) → SiH₃* + SiH₃*", "note": "Its own record lists a doubt.", "r²SCAN+rVV10": 0.57, "HSE06-D3(BJ)": 0.39, "rev-vdW-DF2": 0.59, "RPBE": 1.14}, {"member": "Zn(C₂H₅)₂(g) → ZnC₂H₅* + C₂H₅*", "note": "A path with no barrier was found."}], "agreement": {"margin": 0.03, "all methods but RPBE": {"on_each_member's_sign": {"agree": 4, "disagree": 2}, "on_each_pair's_order": {"agree": 14, "disagree": 0, "too_close_to_tell": 1}}, "all methods": {"on_each_member's_sign": {"agree": 3, "disagree": 3}, "on_each_pair's_order": {"agree": 12, "disagree": 0, "too_close_to_tell": 3}}, "HSE06-D3(BJ) against r²SCAN+rVV10": {"on_each_member's_sign": {"agree": 6, "disagree": 0}, "on_each_pair's_order": {"agree": 14, "disagree": 0, "too_close_to_tell": 1}, "mean_difference": -0.04, "mean_absolute_difference_as_percent_of_the_mean_size": 33.7, "mean_absolute_difference_in_changes_between_members_as_percent_of_their_mean_size": 32.0}, "rev-vdW-DF2 against r²SCAN+rVV10": {"on_each_member's_sign": {"agree": 4, "disagree": 2}, "on_each_pair's_order": {"agree": 14, "disagree": 0, "too_close_to_tell": 1}, "mean_difference": 0.085, "mean_absolute_difference_as_percent_of_the_mean_size": 29.7, "mean_absolute_difference_in_changes_between_members_as_percent_of_their_mean_size": 9.5}, "RPBE against r²SCAN+rVV10": {"on_each_member's_sign": {"agree": 3, "disagree": 3}, "on_each_pair's_order": {"agree": 12, "disagree": 0, "too_close_to_tell": 3}, "mean_difference": 0.583, "mean_absolute_difference_as_percent_of_the_mean_size": 203.5, "mean_absolute_difference_in_changes_between_members_as_percent_of_their_mean_size": 34.6}}}, {"quantity": "the adsorption energy, in eV", "methods_and_checks": ["Plane-wave PAW DFT on slabs in VASP 6.6.1, with no zero-point terms. A learned potential proposed the structures, r²SCAN+rVV10 converged them, and any other method is a single point on those. This sort of step missed our check against measurements. Against 3 measured activation energies of hydrides' and HCl's sticking on Si(001) and Ge(001), with zero-point terms added and the lowest of our mechanisms for each, r²SCAN+rVV10 was off by 0.33 eV on average (98% of their mean size), and too low in each. On the same structures the error was 0.26 eV (77%) in HSE06-D3(BJ), 0.21 eV (62%) in rev-vdW-DF2, 0.19 eV (57%) in RPBE. An apparent activation energy of sticking is only a rough measure of the saddle's energy from the gas. These checks, and any counts of repeated searches, are from calculations in our DFT code, another code. On our DFT code's structures for 81 cases, VASP's barriers and energies differed from that code's by a mean 0.016 eV in r²SCAN+rVV10 (1.4% of their mean size), by 0.009 eV or less in HSE06-D3(BJ) and RPBE (under 1%), and by 0.031 eV in rev-vdW-DF2 (3%). In the 38 quickest of 64 cases that were repeated whole, r²SCAN+rVV10's values differed by a median 0.013 eV (1%). But three of those searches ended with another path or site, and had values up to fourfold, or 1.5 eV, apart. RPBE has no dispersion term, so can put a state that dispersion binds, as it does a large adsorbed molecule, far too high. The methods' agreement is therefore also counted without it."], "members": [{"member": "AsH₂C(CH₃)₃(g) → AsHC(CH₃)₃* + H*", "r²SCAN+rVV10": -0.91, "HSE06-D3(BJ)": -1.03, "rev-vdW-DF2": -0.76, "RPBE": -0.21}, {"member": "CCl₄(g) → CCl₃* + Cl*", "r²SCAN+rVV10": -0.55, "HSE06-D3(BJ)": -0.64, "rev-vdW-DF2": -0.51, "RPBE": 0.24}, {"member": "GaCl₃(g) → GaCl₂* + Cl*", "note": "Its own record lists a doubt.", "r²SCAN+rVV10": -2.11, "HSE06-D3(BJ)": -2.25, "rev-vdW-DF2": -1.85, "RPBE": -1.25}, {"member": "H₂O(g) → OH* + H*", "r²SCAN+rVV10": -0.61, "HSE06-D3(BJ)": -0.55, "rev-vdW-DF2": -0.47, "RPBE": -0.2}, {"member": "H₂S(g) → SH* + H*", "r²SCAN+rVV10": -0.58, "HSE06-D3(BJ)": -0.61, "rev-vdW-DF2": -0.5, "RPBE": -0.19}, {"member": "PH₂C(CH₃)₃(g) → PHC(CH₃)₃* + H*", "r²SCAN+rVV10": -1.13, "HSE06-D3(BJ)": -1.21, "rev-vdW-DF2": -0.97, "RPBE": -0.37}, {"member": "Sb(CH₃)₃(g) → Sb(CH₃)₂* + CH₃*", "note": "Its reaction energy is for the product in which Sb(CH₃)₂ goes to the Ga atom and CH₃ to the P atom, and its other values are for a path on which Sb(CH₃)₂ goes to the P atom and CH₃ to the Ga atom.", "r²SCAN+rVV10": -0.96, "HSE06-D3(BJ)": -1.12, "rev-vdW-DF2": -0.83, "RPBE": -0.39}, {"member": "Si₂H₆(g) → SiH₃* + SiH₃*", "note": "Its own record lists a doubt.", "r²SCAN+rVV10": -0.43, "HSE06-D3(BJ)": -0.57, "rev-vdW-DF2": -0.38, "RPBE": 0.19}, {"member": "Zn(C₂H₅)₂(g) → ZnC₂H₅* + C₂H₅*", "r²SCAN+rVV10": -0.78, "HSE06-D3(BJ)": -0.88, "rev-vdW-DF2": -0.61, "RPBE": 0.29}], "agreement": {"margin": 0.03, "all methods but RPBE": {"on_each_member's_sign": {"agree": 9, "disagree": 0}, "on_each_pair's_order": {"agree": 32, "disagree": 1, "too_close_to_tell": 3}}, "all methods": {"on_each_member's_sign": {"agree": 6, "disagree": 3}, "on_each_pair's_order": {"agree": 24, "disagree": 6, "too_close_to_tell": 6}}, "HSE06-D3(BJ) against r²SCAN+rVV10": {"on_each_member's_sign": {"agree": 9, "disagree": 0}, "on_each_pair's_order": {"agree": 32, "disagree": 1, "too_close_to_tell": 3}, "mean_difference": -0.0889, "mean_absolute_difference_as_percent_of_the_mean_size": 11.4, "mean_absolute_difference_in_changes_between_members_as_percent_of_their_mean_size": 14.3}, "rev-vdW-DF2 against r²SCAN+rVV10": {"on_each_member's_sign": {"agree": 9, "disagree": 0}, "on_each_pair's_order": {"agree": 33, "disagree": 1, "too_close_to_tell": 2}, "mean_difference": 0.131, "mean_absolute_difference_as_percent_of_the_mean_size": 14.6, "mean_absolute_difference_in_changes_between_members_as_percent_of_their_mean_size": 14.9}, "RPBE against r²SCAN+rVV10": {"on_each_member's_sign": {"agree": 6, "disagree": 3}, "on_each_pair's_order": {"agree": 26, "disagree": 5, "too_close_to_tell": 5}, "mean_difference": 0.686, "mean_absolute_difference_as_percent_of_the_mean_size": 76.6, "mean_absolute_difference_in_changes_between_members_as_percent_of_their_mean_size": 48.8}}}, {"quantity": "the reaction energy, in eV", "methods_and_checks": ["Plane-wave PAW DFT on slabs in VASP 6.6.1, with no zero-point terms. A learned potential proposed the structures, r²SCAN+rVV10 converged them, and any other method is a single point on those. This sort of step missed our check against measurements. Against 3 measured activation energies of hydrides' and HCl's sticking on Si(001) and Ge(001), with zero-point terms added and the lowest of our mechanisms for each, r²SCAN+rVV10 was off by 0.33 eV on average (98% of their mean size), and too low in each. On the same structures the error was 0.26 eV (77%) in HSE06-D3(BJ), 0.21 eV (62%) in rev-vdW-DF2, 0.19 eV (57%) in RPBE. An apparent activation energy of sticking is only a rough measure of the saddle's energy from the gas. These checks, and any counts of repeated searches, are from calculations in our DFT code, another code. On our DFT code's structures for 81 cases, VASP's barriers and energies differed from that code's by a mean 0.016 eV in r²SCAN+rVV10 (1.4% of their mean size), by 0.009 eV or less in HSE06-D3(BJ) and RPBE (under 1%), and by 0.031 eV in rev-vdW-DF2 (3%). In the 38 quickest of 64 cases that were repeated whole, r²SCAN+rVV10's values differed by a median 0.013 eV (1%). But three of those searches ended with another path or site, and had values up to fourfold, or 1.5 eV, apart. RPBE has no dispersion term, so can put a state that dispersion binds, as it does a large adsorbed molecule, far too high. The methods' agreement is therefore also counted without it."], "members": [{"member": "AsH₂C(CH₃)₃(g) → AsHC(CH₃)₃* + H*", "r²SCAN+rVV10": -1.27, "HSE06-D3(BJ)": -1.4, "rev-vdW-DF2": -1.12, "RPBE": -0.52}, {"member": "CCl₄(g) → CCl₃* + Cl*", "r²SCAN+rVV10": -2.51, "HSE06-D3(BJ)": -2.61, "rev-vdW-DF2": -2.29, "RPBE": -1.48}, {"member": "GaCl₃(g) → GaCl₂* + Cl*", "note": "Its own record lists a doubt.", "r²SCAN+rVV10": -1.71, "HSE06-D3(BJ)": -1.92, "rev-vdW-DF2": -1.54, "RPBE": -0.93}, {"member": "H₂O(g) → OH* + H*", "r²SCAN+rVV10": -0.82, "HSE06-D3(BJ)": -0.74, "rev-vdW-DF2": -0.68, "RPBE": -0.4}, {"member": "H₂S(g) → SH* + H*", "r²SCAN+rVV10": -1.3, "HSE06-D3(BJ)": -1.35, "rev-vdW-DF2": -1.13, "RPBE": -0.82}, {"member": "PH₂C(CH₃)₃(g) → PHC(CH₃)₃* + H*", "r²SCAN+rVV10": -1.05, "HSE06-D3(BJ)": -1.16, "rev-vdW-DF2": -0.92, "RPBE": -0.31}, {"member": "Sb(CH₃)₃(g) → Sb(CH₃)₂* + CH₃*", "note": "Its reaction energy is for the product in which Sb(CH₃)₂ goes to the Ga atom and CH₃ to the P atom, and its other values are for a path on which Sb(CH₃)₂ goes to the P atom and CH₃ to the Ga atom.", "r²SCAN+rVV10": -1.35, "HSE06-D3(BJ)": -1.56, "rev-vdW-DF2": -1.26, "RPBE": -0.64}, {"member": "Si₂H₆(g) → SiH₃* + SiH₃*", "note": "Its own record lists a doubt.", "r²SCAN+rVV10": -1.27, "HSE06-D3(BJ)": -1.45, "rev-vdW-DF2": -1.16, "RPBE": -0.65}, {"member": "Zn(C₂H₅)₂(g) → ZnC₂H₅* + C₂H₅*", "r²SCAN+rVV10": -1.62, "HSE06-D3(BJ)": -1.75, "rev-vdW-DF2": -1.42, "RPBE": -0.83}], "agreement": {"margin": 0.03, "all methods but RPBE": {"on_each_member's_sign": {"agree": 9, "disagree": 0}, "on_each_pair's_order": {"agree": 33, "disagree": 0, "too_close_to_tell": 3}}, "all methods": {"on_each_member's_sign": {"agree": 9, "disagree": 0}, "on_each_pair's_order": {"agree": 29, "disagree": 4, "too_close_to_tell": 3}}, "HSE06-D3(BJ) against r²SCAN+rVV10": {"on_each_member's_sign": {"agree": 9, "disagree": 0}, "on_each_pair's_order": {"agree": 33, "disagree": 0, "too_close_to_tell": 3}, "mean_difference": -0.116, "mean_absolute_difference_as_percent_of_the_mean_size": 9.3, "mean_absolute_difference_in_changes_between_members_as_percent_of_their_mean_size": 19.1}, "rev-vdW-DF2 against r²SCAN+rVV10": {"on_each_member's_sign": {"agree": 9, "disagree": 0}, "on_each_pair's_order": {"agree": 33, "disagree": 0, "too_close_to_tell": 3}, "mean_difference": 0.153, "mean_absolute_difference_as_percent_of_the_mean_size": 10.7, "mean_absolute_difference_in_changes_between_members_as_percent_of_their_mean_size": 9.5}, "RPBE against r²SCAN+rVV10": {"on_each_member's_sign": {"agree": 9, "disagree": 0}, "on_each_pair's_order": {"agree": 29, "disagree": 2, "too_close_to_tell": 5}, "mean_difference": 0.702, "mean_absolute_difference_as_percent_of_the_mean_size": 49.0, "mean_absolute_difference_in_changes_between_members_as_percent_of_their_mean_size": 39.2}}}]}